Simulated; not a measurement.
{"title": "The residual resistivity of Mo (bcc) with Rh on sites of Mo, 12.0 for each 100 of all its sites", "composition, at.%": {"Mo": 88.0, "Rh": 12.0}, "the perfect crystal": "Mo (bcc), Im-3m (229)", "series": ["The residual resistivity of Mo (bcc) with Rh on sites of Mo", "The residual resistivity of Mo (bcc) with defects, about 12 for each 100 of all the crystal's sites", "The residual resistivity of metals with Rh on sites of the host, about 12 for each 100 of all the crystal's sites"], "method": "The Kubo–Greenwood formula, summed by our own script on the levels and velocities of plane-wave PAW DFT in VASP 6.6.1, in r²SCAN, PBEsol and LDA, all on structures that PBEsol relaxed at 400 eV on 2×2×2 k-points. Each method has one self-consistent run on each cell, on 8 other inequivalent k-points, at 400 eV, with a Gaussian smearing of 0.1 eV and the PBE PAW datasets Mo and Rh. The runs have no spin, and no moments were tried. A periodic cell conducts perfectly by itself, so each one's conductivity, as a mean over directions, was summed with an added scattering rate η of 0.1 to 0.5 eV (a Lorentzian's half width), and fitted to 1/(ρ + aη) + cη. The result is the cells' mean ρ, and the extrapolation is our own. The atoms are at rest, so it leaves out phonons, as well as grain boundaries, surfaces, spin–orbit coupling and localisation beyond the cell.", "structures found by": "Three supercells of different shapes each had 200 Mo sites. In each, 24 random Mo atoms were replaced by Rh. Each cell was shaken and relaxed on the learned potential PET-MAD, and PBEsol then relaxed its atoms and its cell. The disorder is frozen in, and wasn't annealed. We didn't calculate whether the crystal would hold so much, or would hold it in this form, so a real film may instead have other defects, clusters or a second phase.", "our tests": "We compared about 680 of our results with about 3 defects for each 100 sites, in PBEsol, with the dilute limit by another method and program, which they needn't match exactly. In hosts with ample carriers, about 530 defects with no spin gave a median of 0.99 times that limit, with four fifths between 0.78 and 1.22 times, and all between 0.3 and 2.5. Another 70 weak scatterers, whose limit is under 5 µΩ·cm, gave 0.8 to 2.3 times, and 34 that were run with spin 0.2 to 1.9. In semimetals and other hosts with few carriers, 46 gave 0.1 to 3.3 times. That leaves out the cases that we call unresolved and ten whose guests lay in another place, and no larger amount was compared. The functionals share these errors, so their spread is no bound on them.", "lab check": "This method narrowly passed its lab check on crystals. r²SCAN (or PBEsol, for three with moments) was off by a factor of 1.32 on average, where our limit for passing is 1.35, against the measured residual resistivities of 21 crystals with 2 to 26% of vacancies or solutes. It gave 0.6 to 1.3 times the measured value, but 3.5 times for one nitride whose perfect crystal is unstable. It put in the right order all ten pairs that differ only in amount, and whose measured values differ by over 20%. None had interstitials or exchanged atoms, and none was of NiAl, TiN, Ru, Mo, Rh or Ir.", "results": {"r²SCAN": {"the residual resistivity, in µΩ·cm": 45.6, "the same from each cell alone, µΩ·cm": [48.4, 43.7, 44.8], "the same from η of 0.2 to 0.6 eV, µΩ·cm": 46.5, "the same for the perfect crystal, which should give zero, µΩ·cm": 0.1, "states at the Fermi level, per eV and atom": 0.74, "the perfect crystal's states there": 0.52}, "PBEsol": {"the residual resistivity, in µΩ·cm": 44.9, "the same from each cell alone, µΩ·cm": [47.1, 43.4, 44.2], "the same from η of 0.2 to 0.6 eV, µΩ·cm": 45.7, "the same for the perfect crystal, which should give zero, µΩ·cm": 0.1, "states at the Fermi level, per eV and atom": 0.8, "the perfect crystal's states there": 0.57}, "LDA": {"the residual resistivity, in µΩ·cm": 44.4, "the same from each cell alone, µΩ·cm": [46.4, 42.9, 44.0], "the same from η of 0.2 to 0.6 eV, µΩ·cm": 45.2, "the same for the perfect crystal, which should give zero, µΩ·cm": 0.1, "states at the Fermi level, per eV and atom": 0.8, "the perfect crystal's states there": 0.57}}, "the methods' range, as % of their mean": 3, "the resistivity over the number of defects for each 100 of all the sites, µΩ·cm": {"r²SCAN": 3.8, "PBEsol": 3.7, "LDA": 3.7}, "each element's rough share of the states at the Fermi level within the atoms' spheres, in r²SCAN, %": {"Mo": 81, "Rh": 19}, "the relaxed cells, in PBEsol": {"density, g/cm³": 10.7, "the perfect crystal's density, g/cm³": 10.5, "swelling over the perfect crystal with as many sites, % by volume (unsure by 0.5 points or more)": -1.1, "the largest principal strain of any cell against the perfect crystal, at equal volumes, % (unsure by up to 2 points)": 0.2, "rms move of the atoms from their sites, Å": 0.08, "shortest and typical distance from an atom of the first element to the nearest of the second, Å": {"Rh–Rh": [2.74, 2.84], "Rh–Mo": [2.53, 2.66], "Mo–Mo": [2.54, 2.64]}}, "the first cell": {"vectors, Å": [[-3.109, -6.235, -12.445], [3.108, -12.449, 6.212], [-13.986, -1.554, 4.663]], "atoms, Å": [["Mo", -9.37, -18.64, -3.18], ["Mo", -7.69, -17.21, -4.62], ["Mo", -6.27, -15.61, -6.2], ["Mo", -6.21, -18.71, -3.12], ["Mo", -4.65, -17.13, -4.66], ["Mo", -3.12, -15.59, -6.19], ["Mo", -1.48, -17.11, -4.68], ["Mo", -13.99, -14.01, -4.6], ["Mo", -14.05, -16.99, -1.59], ["Mo", -12.42, -15.65, -3.13], ["Mo", -10.92, -13.99, -4.64], ["Mo", -9.39, -12.47, -6.29], ["Mo", -7.72, -10.93, -7.81], ["Mo", -6.2, -9.34, -9.33], ["Mo", -4.67, -7.79, -10.93], ["Mo", -10.84, -17.07, -1.58], ["Mo", -7.74, -13.95, -4.73], ["Mo", -6.25, -12.43, -6.24], ["Mo", -4.66, -10.93, -7.78], ["Mo", -3.12, -9.32, -9.36], ["Mo", -7.76, -17.15, -1.54], ["Mo", -6.26, -15.56, -3.11], ["Mo", -4.66, -14.0, -4.73], ["Mo", -3.07, -12.41, -6.18], ["Mo", -1.6, -10.88, -7.82], ["Mo", -4.67, -17.13, -1.56], ["Mo", -3.14, -15.57, -3.13], ["Mo", -1.58, -14.01, -4.7], ["Mo", -0.04, -15.48, -3.11], ["Mo", -15.53, -9.29, -6.18], ["Mo", -13.96, -7.82, -7.79], ["Mo", -13.97, -10.92, -4.69], ["Mo", -12.39, -9.37, -6.18], ["Mo", -10.92, -7.76, -7.79], ["Mo", -12.42, -12.45, -3.21], ["Mo", -10.88, -10.91, -4.65], ["Mo", -7.73, -7.76, -7.8], ["Mo", -6.19, -6.22, -9.34], ["Mo", -12.41, -15.65, -0.03], ["Mo", -10.95, -13.99, -1.56], ["Mo", -9.32, -12.5, -3.16], ["Mo", -7.76, -10.91, -4.66], ["Mo", -6.26, -9.35, -6.23], ["Mo", -4.61, -7.8, -7.79], ["Mo", -3.12, -6.19, -9.31], ["Mo", -10.85, -17.13, 1.55], ["Mo", -9.32, -15.56, -0.06], ["Mo", -7.79, -13.99, -1.56], ["Mo", -6.19, -12.45, -3.11], ["Mo", -4.66, -10.89, -4.65], ["Mo", -3.14, -9.35, -6.19], ["Mo", -7.77, -17.15, 1.51], ["Mo", -6.23, -15.59, 0.02], ["Mo", -4.69, -14.02, -1.58], ["Mo", -3.07, -12.44, -3.09], ["Mo", -1.57, -10.91, -4.68], ["Mo", -3.12, -15.57, 0.0], ["Mo", -1.62, -14.05, -1.56], ["Mo", 0.02, -15.52, -0.03], ["Mo", -13.95, -7.78, -4.62], ["Mo", -12.49, -6.24, -6.27], ["Mo", -13.97, -11.03, -1.57], ["Mo", -12.5, -9.38, -3.04], ["Mo", -10.92, -7.78, -4.65], ["Mo", -9.33, -6.29, -6.22], ["Mo", -12.41, -12.47, -0.02], ["Mo", -10.88, -10.91, -1.58], ["Mo", -9.35, -9.33, -3.16], ["Mo", -7.73, -7.74, -4.62], ["Mo", -6.19, -6.24, -6.22], ["Mo", -4.65, -4.68, -7.77], ["Mo", -12.34, -15.63, 3.1], ["Mo", -10.94, -14.01, 1.54], ["Mo", -9.33, -12.46, -0.03], ["Mo", -7.78, -10.9, -1.56], ["Mo", -6.24, -9.33, -3.12], ["Mo", -4.63, -7.78, -4.69], ["Mo", -3.06, -6.19, -6.14], ["Mo", -9.26, -15.56, 3.08], ["Mo", -7.79, -13.99, 1.51], ["Mo", -6.2, -12.45, 0.01], ["Mo", -4.67, -10.89, -1.55], ["Mo", -3.12, -9.28, -3.11], ["Mo", -1.45, -7.84, -4.75], ["Mo", -4.66, -13.98, 1.5], ["Mo", -3.07, -12.43, 0.03], ["Mo", -1.6, -10.86, -1.55], ["Mo", -0.03, -9.5, -3.13], ["Mo", -1.53, -14.04, 1.53], ["Mo", 1.55, -14.02, 1.6], ["Mo", -15.57, -6.26, -3.18], ["Mo", -12.39, -6.19, -3.16], ["Mo", -10.93, -7.78, -1.58], ["Mo", -9.3, -6.18, -3.1], ["Mo", -7.73, -4.68, -4.68], ["Mo", -12.36, -12.35, 3.06], ["Mo", -10.8, -10.9, 1.58], ["Mo", -9.39, -9.35, -0.04], ["Mo", -7.8, -7.78, -1.54], ["Mo", -6.16, -6.2, -3.08], ["Mo", -4.67, -4.66, -4.68], ["Mo", -10.92, -14.0, 4.63], ["Mo", -9.28, -12.47, 3.08], ["Mo", -7.76, -10.89, 1.55], ["Mo", -6.24, -9.35, 0.01], ["Mo", -4.71, -7.83, -1.54], ["Mo", -1.6, -4.61, -4.67], ["Mo", -9.34, -15.57, 6.2], ["Mo", -7.82, -14.0, 4.67], ["Mo", -6.16, -12.48, 3.15], ["Mo", -4.67, -10.87, 1.53], ["Mo", -3.09, -9.27, -0.01], ["Mo", -1.41, -7.82, -1.59], ["Mo", -4.63, -14.06, 4.73], ["Mo", -1.57, -10.87, 1.52], ["Mo", 0.07, -9.4, 0.02], ["Mo", -1.48, -14.02, 4.68], ["Mo", -0.1, -12.44, 3.06], ["Mo", 1.54, -10.92, 1.59], ["Mo", -13.96, -4.71, -1.56], ["Mo", -14.09, -7.75, 1.51], ["Mo", -12.42, -6.28, 0.04], ["Mo", -10.9, -4.72, -1.52], ["Mo", -10.86, -7.73, 1.52], ["Mo", -9.31, -6.2, 0.04], ["Mo", -7.76, -4.69, -1.53], ["Mo", -6.28, -3.06, -3.11], ["Mo", -9.34, -9.27, 3.06], ["Mo", -7.77, -7.81, 1.52], ["Mo", -6.18, -6.23, 0.04], ["Mo", -4.69, -4.64, -1.55], ["Mo", -3.16, -3.18, -3.13], ["Mo", -10.88, -13.97, 7.7], ["Mo", -9.29, -12.47, 6.23], ["Mo", -7.86, -10.9, 4.63], ["Mo", -6.22, -9.34, 3.16], ["Mo", -4.66, -7.79, 1.57], ["Mo", -1.49, -4.56, -1.58], ["Mo", -7.77, -14.03, 7.79], ["Mo", -4.65, -10.83, 4.63], ["Mo", -3.12, -9.4, 3.08], ["Mo", -1.52, -7.81, 1.61], ["Mo", -0.06, -6.24, -0.01], ["Mo", -3.13, -12.45, 6.15], ["Mo", -1.51, -10.82, 4.69], ["Mo", 0.0, -9.4, 3.07], ["Mo", -0.03, -12.44, 6.21], ["Mo", 1.6, -10.91, 4.68], ["Mo", -13.94, -4.68, 1.53], ["Mo", -12.37, -6.25, 3.11], ["Mo", -10.87, -4.64, 1.57], ["Mo", -9.35, -3.07, -0.05], ["Mo", -12.48, -9.31, 6.26], ["Mo", -10.95, -7.9, 4.7], ["Mo", -7.77, -4.64, 1.54], ["Mo", -6.23, -3.1, 0.01], ["Mo", -10.87, -10.88, 7.69], ["Mo", -9.29, -9.26, 6.26], ["Mo", -7.74, -7.91, 4.69], ["Mo", -4.68, -4.65, 1.56], ["Mo", -3.12, -3.19, 0.01], ["Mo", -7.88, -10.9, 7.76], ["Mo", -4.57, -7.77, 4.64], ["Mo", -3.17, -6.21, 3.01], ["Mo", -1.54, -4.64, 1.54], ["Mo", 0.03, -3.13, 0.02], ["Mo", -0.05, -6.13, 3.05], ["Mo", -12.5, -3.07, 3.11], ["Mo", -12.36, -6.21, 6.19], ["Mo", -10.91, -4.63, 4.66], ["Mo", -9.33, -3.14, 3.1], ["Mo", -7.79, -1.58, 1.58], ["Mo", -10.89, -10.79, -7.75], ["Mo", -6.2, -3.14, 3.17], ["Mo", -4.67, -1.56, 1.55], ["Mo", -3.16, -6.27, -12.39], ["Rh", -1.75, -14.03, -7.89], ["Rh", -9.32, -6.26, 6.01], ["Rh", -12.44, -18.63, -0.14], ["Rh", -9.26, -15.56, -3.27], ["Rh", -13.97, -14.0, -1.65], ["Rh", -9.25, -9.29, -6.21], ["Rh", -1.54, -7.87, -7.74], ["Rh", 0.01, -12.48, -2.95], ["Rh", -6.25, -15.58, 3.1], ["Rh", 0.05, -12.46, -0.19], ["Rh", -13.94, -7.66, -1.61], ["Rh", -12.46, -9.41, 0.09], ["Rh", -3.1, -6.29, -2.98], ["Rh", -3.11, -12.48, 3.17], ["Rh", -12.49, -9.33, 2.93], ["Rh", -10.85, -10.85, 4.73], ["Rh", -3.06, -6.27, -0.13], ["Rh", -6.2, -12.31, 6.19], ["Rh", -9.22, -6.26, 3.27], ["Rh", -6.43, -6.25, 3.19], ["Rh", -1.56, -1.54, -1.63], ["Rh", -9.37, -12.45, 9.54], ["Rh", -6.19, -9.46, 6.37], ["Rh", -1.49, -7.75, 4.65]]}, "run_times": ["relaxations with the learned potential PET-MAD, and not DFT, 4 runs (200 atoms): 20 to 41 s each on 4 vCPUs (AMD EPYC).", "PBEsol relaxation, in VASP, 8 runs (200 atoms): 509 to 6,662 s each on 32 vCPUs (AMD EPYC, Intel Xeon).", "r²SCAN single point with optical matrix elements, in VASP, 6 runs (200 atoms): 2,181 to 6,379 s each on 32 vCPUs (AMD EPYC, Intel Xeon).", "PBEsol single point with optical matrix elements, in VASP, 6 runs (200 atoms): 1,168 to 4,053 s each on 32 vCPUs (AMD EPYC).", "LDA single point with optical matrix elements, in VASP, 6 runs (200 atoms): 1,130 to 4,379 s each on 32 vCPUs (AMD EPYC)."]}